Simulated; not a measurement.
{"formula": "Cs3Ag2LaF9", "space_group": "P-3m1", "property": "Bader charges", "method": {"name": "r²SCAN, with Bader's analysis of the density", "program": "our DFT code", "known_error": "In our tests on over 100 crystals, our DFT code's and VASP's mean charges of an element differed by 0.01 e in the median, and by about 0.3 e at most, in perchlorates, where our DFT code's match a calculation with all the electrons."}, "notes": ["Sites are numbered by element in the order of the structure's list, and are given only where an element's atoms differ by 0.05 e or more.", "A Bader charge is not an oxidation state: in a salt it's usually smaller, and in an alloy it also counts how the atoms share the space.", "Our own script averages the atoms' charges, and gives any maximum of the density on a bond between two like atoms of a non-metal or metalloid to those atoms.", "Electrons between the atoms, as in an electride, count as an atom's unless the density has a maximum there.", "The remaining notes are on the crystal's structure and ground state.", "Without a U, r²SCAN can turn an insulating oxide or halide with moments into a metal.", "r²SCAN can give a metal moments that are too large, or that the real one lacks, and can choose the wrong order."], "caution": "The crystal's structure or ground state is in some doubt; see the notes after the results.", "structure": {"cell": {"a": 6.48, "c": 8.16}, "sites": [["Cs", "1a", 0, 0, 0], ["Cs", "2d", "1/3", "2/3", 0.2968], ["Ag", "2d", "1/3", "2/3", 0.8433], ["La", "1b", 0, 0, 0.5], ["F", "3e", 0.5, 0, 0], ["F", "6i", 0.1658, 0.8342, 0.6684]], "relaxed_in": "r²SCAN", "starting_structure": "a calculated one from the Alexandria database"}, "values": {"mean_charges_e": {"Cs": 0.92, "Ag": 1.02, "La": 2.3, "F": -0.79}, "charges_of_unlike_sites_e": {"F1": -0.75, "F2": -0.81}, "mean_basin_volumes_Å3": {"Cs": 34.2, "Ag": 16.5, "La": 18.4, "F": 15.9}}, "ground_state": {"method": "r²SCAN", "program": "our DFT code", "energy_above_hull_meV_per_atom": 46, "magnetic_order": "ferromagnetic", "kind_of_order_is_decided_in_this_method": false}, "notes_on_the_results": {"notes": ["The remaining notes are on the crystal's structure and ground state.", "The magnetic order is undecided, since the lowest states are too close to rank with confidence.", "The Ag ions lie on a symmetry axis and, by a rough count from the net moment, may have their d level partly filled. Uniform strains that split it led to no clearly lower state, but no run started from a Jahn–Teller distortion that alternates from ion to ion. So r²SCAN could have missed a gap that needs such a distortion, or an order of the orbitals or charges.", "The ground state's Fermi level lies about 0.2 eV below a gap of about 3.4 eV, with 1 hole between them for every 15 atoms."]}, "run_times": {"this_property": ["Our DFT code, r²SCAN single point with Bader charges (15 atoms, 384 k-points, spin-polarised): 42 s on 16 vCPUs (Intel Xeon)."]}}